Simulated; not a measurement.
{"material": "amorphous C₆₄Si₂₂H₁₄ at 2.324 g/cm³", "nominal_atomic_percent": {"C": 64.0, "H": 14.0, "Si": 22.0}, "how_its_cells_were_made": "Learned potentials (NEPs) cooled 6 melts of about 114 atoms (starting temperature 3900 to 4000 K) at 8.8 to 34 K/ps, at the stated density. Of several coolings of each, the amorphous one of lowest energy was annealed by the learned potential PET-MAD. The amorphous ones were 3 from NEP89. VASP, in r²SCAN+rVV10 without spin, then relaxed each glass's atoms at 0 K. Springs hindered gas molecules from forming while it was hot. The density is an input. So fast a quench leaves far more dangling bonds than a real film has, and the composition may really crystallise or unmix.", "cell": "Number 1 of 3. One cell's values scatter about the glass's.", "atoms_in_the_cell": {"C": 73, "H": 16, "Si": 25}, "structure": {"method": "A learned potential's quench, last relaxed in r²SCAN+rVV10 by our DFT code.", "cubic_cell_side_angstrom": 10.446, "positions_angstrom": {"C": [[2.13, 2.0, 1.34], [2.17, 10.28, 3.66], [5.24, 8.67, 7.11], [5.38, 4.26, 2.9], [1.36, 0.64, 4.74], [9.04, 5.91, 8.1], [6.45, 6.11, 1.73], [8.21, 8.94, 3.76], [10.34, 4.09, 2.17], [7.73, 5.94, 7.42], [5.75, 4.6, 7.86], [1.6, 10.35, 5.95], [2.56, 8.77, 8.01], [8.66, 9.1, 7.56], [8.7, 8.24, 8.69], [2.33, 0.04, 9.69], [7.84, 4.25, 2.78], [7.04, 4.62, 7.46], [6.56, 4.92, 2.53], [8.1, 0.46, 5.38], [6.88, 9.71, 3.15], [1.92, 6.98, 1.74], [9.43, 7.02, 8.81], [1.37, 4.35, 10.31], [4.53, 0.97, 4.12], [2.2, 10.09, 8.28], [7.58, 6.53, 1.03], [4.07, 4.53, 2.21], [4.98, 6.33, 5.0], [1.89, 8.99, 5.69], [4.36, 9.07, 3.71], [8.97, 4.72, 2.07], [8.43, 0.05, 7.82], [6.08, 1.02, 0.31], [4.18, 2.41, 4.02], [8.11, 0.92, 6.76], [5.71, 8.83, 3.37], [5.61, 10.33, 9.74], [8.4, 9.48, 5.17], [2.34, 6.68, 6.88], [8.29, 0.48, 9.17], [5.62, 0.43, 8.32], [4.83, 1.83, 0.7], [6.15, 1.84, 8.08], [3.39, 8.1, 4.07], [3.22, 2.7, 8.66], [8.79, 5.8, 1.15], [2.04, 8.76, 4.21], [5.24, 9.03, 10.03], [0.83, 4.69, 5.05], [8.09, 8.61, 9.9], [8.04, 9.97, 10.15], [5.41, 10.13, 7.21], [2.22, 8.1, 6.77], [1.92, 9.65, 0.25], [5.87, 8.04, 0.54], [8.62, 8.6, 6.21], [3.66, 6.67, 4.25], [5.31, 6.98, 1.4], [9.98, 6.29, 0.59], [9.27, 3.7, 7.03], [10.32, 7.05, 9.97], [7.9, 3.05, 3.57], [0.52, 1.89, 4.66], [5.45, 3.12, 3.65], [7.28, 7.75, 0.33], [3.72, 10.39, 3.81], [1.73, 0.48, 7.25], [7.84, 3.44, 7.1], [6.67, 2.51, 3.94], [9.58, 9.01, 3.06], [9.79, 4.75, 7.75], [7.37, 2.13, 7.17]], "H": [[6.0, 4.31, 0.1], [5.99, 7.79, 3.38], [4.65, 8.43, 6.23], [6.22, 8.21, 6.96], [0.43, 4.87, 7.8], [10.08, 2.1, 0.05], [5.37, 5.36, 4.76], [4.54, 1.53, 1.7], [4.78, 6.32, 6.08], [7.07, 6.68, 7.88], [5.43, 0.24, 6.27], [7.84, 3.26, 10.01], [0.68, 4.74, 9.58], [5.78, 7.05, 4.87], [7.9, 7.88, 3.85], [5.31, 5.57, 8.1]], "Si": [[7.26, 1.96, 9.61], [6.44, 0.75, 4.28], [2.92, 3.07, 2.72], [0.89, 3.53, 3.62], [1.56, 0.26, 1.82], [8.42, 6.77, 5.84], [10.3, 6.22, 4.79], [2.1, 2.27, 7.25], [2.9, 6.45, 8.69], [3.02, 4.32, 9.53], [9.16, 1.64, 4.01], [4.31, 8.18, 8.63], [0.36, 3.18, 6.14], [3.18, 1.62, 10.22], [0.96, 5.46, 1.31], [4.7, 3.81, 0.58], [0.6, 7.82, 3.23], [0.62, 2.95, 0.77], [4.81, 3.04, 7.69], [3.69, 6.41, 2.23], [1.63, 7.77, 10.36], [2.54, 5.48, 5.45], [9.66, 0.19, 2.24], [3.61, 3.23, 5.69], [7.38, 0.08, 1.37]]}}, "density": {"method": "It's an input.", "g_per_cm3": 2.32}, "pressure": {"method": "The static pressure at that density, in r²SCAN+rVV10 by our DFT code.", "known_error": "It was within 1.5 GPa of VASP's in 19 films. It depends on the quench, and isn't a prediction of a deposited film's stress.", "gpa": -0.2}, "thermal_conductivity": {"method": "Calculated by the harmonic theory of Allen and Feldman, in r²SCAN+rVV10 without spin, by our plane-wave PAW DFT code. That relaxed the cell's atoms again at its volume, to 0.003 eV/Å, and found its force constants by perturbation theory, at 500 eV and the k-point (¼, ¼, ¼). They were interpolated to 4×4×4 wavevectors. The long-ranged forces of the Born charges are left out in this cell, where the filled and empty levels at that k-point, which may be a defect's, lie within 0.5 eV, and the levels there are smeared by 0.05 eV. A mode's diffusivity sums its couplings to the others by the heat flux, and we gave that sum's delta function a Gaussian's standard deviation of 2 meV, which is four spacings of the lower half of the modes. The modes have Bose–Einstein statistics, and the structure is frozen at every temperature. Anharmonicity, the long free paths of sound waves, any electrons' heat and a film's interfaces are left out.", "known_error": "It failed its check, and can read far too low. For 17 films of silicon nitride, silicon and carbon at room temperature, it gave a median 0.7 of the measured value, and 0.4 to 1.0 for eight in ten. It told them apart no better than one constant does. Hydrogenated silicon came out at a third of the measured value, and a bulk diamond-like carbon at under a tenth. Three carbon films read 0.8 to 1.5 at room temperature, and 0.4 to 0.9 at 100 K.", "cautions": ["Some of these results are doubtful; see the notes after them."], "at_300_k_w_per_m_k": 1.05, "along_x_y_and_z_at_300_k_w_per_m_k": [0.963, 1.26, 0.914], "by_temperature_w_per_m_k": {"100 K": 0.413, "150 K": 0.646, "200 K": 0.822, "250 K": 0.951, "300 K": 1.05, "400 K": 1.17, "500 K": 1.25, "600 K": 1.3}, "notes_on_the_results": {"cautions": ["In this cell, halving or doubling the Gaussian changes the value at 100 K by 18%."]}}, "notes_on_the_results": {"remarks": ["3 of the 6 melts ended with crystallites or stacked layers, and are left out."]}, "run_times": ["r²SCAN+rVV10 relaxation, perturbation theory and Allen–Feldman sums in our DFT code (114 atoms): 554 s on 16 vCPUs (AMD EPYC)."]}